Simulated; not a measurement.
{"property": "core-level binding energies and their shifts (XPS)", "surface": "bare monoclinic HfO₂(-111)", "species": "NF3 (nitrogen trifluoride), after a reaction on the surface. It is split into NO (with O from the slab, with no bond to the surface) and 3 × F (bonded to the surface's Hf). Within the adsorbate 3 F–N bonds opened. Within the slab 2 Hf–O bonds opened.", "structure_from": "r²SCAN+rVV10 in our DFT code relaxed it, after a search with a learned potential. That search was for the whole adsorbate and met this product on the way, so other products may lie lower, and the barrier to it wasn't calculated. In that functional it lies at -6.27 eV from the clean slab and the free adsorbate.", "series": ["Core levels of the products of the adsorption of fluorinating gases on bare monoclinic HfO₂(-111), changing the gas", "Core levels of the products of the adsorption of the compounds MF3 on bare monoclinic HfO₂(-111), changing the central atom M", "Core levels of the products of the adsorption of NF3 on bare oxides, changing the oxide", "Core levels of the products of the adsorption of NF3 on monoclinic HfO₂(-111), changing how the surface is ended"], "slab": "The slab was cut from the bulk crystal, with 3 trilayers, of which the lowest is held. Its back is bare and relaxed. Here its cell has 72 O, 36 Hf, N and 3 F in all, on 1.31 nm², which makes 0.76 of the added species per nm².", "definition": "A binding energy is the energy that takes one electron out of that atom's core shell, with the other electrons relaxed and the nuclei held, as in the main line of an X-ray photoelectron spectrum (XPS). It counts from the clean face's vacuum level, with the substrate's own lines held where they are on the clean face, as spectra are aligned in practice. A measured spectrum counts from the sample's Fermi level, and so lies several eV lower, so it's the distances between the lines here, the substrate's included, that compare with one. A shift is this line less the other, so that a positive one is a higher binding energy. Its initial-state part is the change in the depth of the shell's Kohn–Sham level without a hole, and its final-state part is the rest, which is negative where the hole is better screened. Satellites, multiplets and vibrations are left out.", "method": "Plane-wave PAW DFT in VASP 6.6.1, in r²SCAN, HSE06 and PBEsol, all on that one structure, with a cutoff of 450 eV, real-space projectors, Gaussian smearing of 0.05 eV, the Γ point, and the Coulomb kernel cut off across the vacuum. The PAW files are O, Hf_sv_GW, N_GW and F. Each energy is the difference of two self-consistent total energies, with and without the hole (ΔSCF). The hole is spherical and has no spin, and the rest of the core is frozen. The runs have no spin. The electron leaves the slab. Our own classical correction turns the thin slab, with a hole in every cell, into a thick solid with one hole. It treats the hole as a charge in a layered dielectric (after Komsa and Pasquarello, Phys. Rev. Lett. 110, 095505, 2013), whose permittivity is the slab's own answer to a field in r²SCAN. With a hole the bands' fillings are held, with few or no empty bands, so VASP's warnings of too few bands and of their order are expected. The energy is minimised until a step gains under 3 meV, or for at most 16 steps (twice, if those still gain over 30), in PBEsol from the ground state's orbitals, and then in each other functional from the last one's. That aims at the state which grows out of the ground state, though where the hole pulls an empty level down, electrons can drift into it. Charges are Bader's, from critic2, and count the hole's own. They're only a rough guide to a shift, since a hole makes its atom's basin swell, and the border between two atoms of one element moves easily. So a species' gain of Bader electrons overstates what the hole draws from the slab, most of all where its atom is bonded to the surface. A bond here is a distance within about 0.4 Å of the sum of two covalent radii.", "scale": "The calculation gives only differences, so each functional is made to match one measured line of each element, which no shift depends on: F 1s at 694.31 eV in HF gas (as given by Beach, 1985); N 1s at 405.52 eV in NH3 gas (as given by Jana and Herbert, 2023); Hf 4f7/2 at 14.2 eV from the Fermi level in hafnium (as given by the X-Ray Data Booklet), with HSE06 made to match r²SCAN on HfCl4 gas instead; O 1s at 539.9 eV in H2O gas (as given by Ozaki et al., 2016). ", "known_errors": "Our lab check was on OH, water and small molecules on oxides, half of them on TiO₂. r²SCAN missed 14 measured shifts between two lines of one element in one sample by 0.30 eV on average, or 11% of their mean size (HSE06 by 0.31 eV and PBEsol by 0.29 eV), and by 1.1 at most, and had the right sign in 14 of the 14 of 0.2 eV or more. It missed 4 distances between lines of unlike elements by 0.34 eV on average, or 0.16% (HSE06 by 0.26 eV and PBEsol by 0.53 eV), and by 0.5 at most. That met our own marks. It had no case like this one, with such a species on this sort of substrate, so these values' errors may be larger. A transition metal's own line in a compound is less sure: r²SCAN missed 6 measured shifts of Ti, Cr, Fe and Co between gases by 0.45 eV on average, or 18% (HSE06 by 0.30 eV). The scale of Hf is set in a metallic crystal, and carries over to other materials less well. On such scales r²SCAN's binding energies of gases were off from measurements by -0.1 to +0.1 eV for Sn, -1.2 to -0.3 eV for Ti, -1.1 to -0.3 eV for Cr, +0.3 to +0.4 eV for Fe and +0.2 to +0.9 eV for Co (at most 0.3%), and no other element was tested. A distance between such a line and another element's has that error too, and shifts between like compounds should be surer. On the molecules by which we chose the PAW files, r²SCAN's shifts differed on average from those of all-electron PySCF, whose whole core relaxes, by 0.03 eV for F (3%; 8 molecules; 0.01 eV in the final-state part alone), 0.04 eV for N (1%; 8 molecules; 0.02 eV in the final-state part alone), 0.04 eV for Hf (2%; 3 molecules; 0.25 eV in the final-state part alone) and 0.03 eV for O (2%; 8 molecules; 0.05 eV in the final-state part alone). In tests on a few insulators and semiconductors, a line moved by 0.03 eV on average and 0.16 at most with the holes twice as far apart, at the same coverage (21 holes, in PBEsol); by 0.03 eV on average and 0.10 at most with a thicker slab (9 holes, in PBEsol); by 0.01 eV on average and 0.08 at most with a finer k-mesh (15 holes, in PBEsol); by 0.03 eV on average and 0.13 at most with a cutoff of 600 eV and exact projectors (9 holes, in r²SCAN). Between our thin slabs of one compound, the distance of the substrate's own lines from each other varies by up to about 0.4 eV (0.7 in SrTiO₃). No shift of a surface species from a free molecule was checked against measurements, and such a one also has the error of the face's vacuum level. The lines are for this coverage, and include the field of the species in the other cells. In three PBEsol tests outside metals, a quarter of the coverage moved a line by 0.14 to 0.37 eV, or 14 to 27% of the species' change to the vacuum level. A line also depends on its structure: bonds 0.02 Å shorter moved one molecule's Hf 4f by 0.22 eV.", "substrate": {"about": "Its own lines are of a hole on one atom near the clean slab's middle, which is only 4 Å under its outermost atoms, moved by their initial-state shifts to the mean of that element's atoms there.", "binding_energy_eV": {"Hf 4f7/2": {"r²SCAN": 21.57, "HSE06": 21.54, "PBEsol": 21.24}, "O 1s": {"r²SCAN": 535.48, "HSE06": 535.48, "PBEsol": 535.65}}, "standard_deviation_of_those_atoms'_levels_in_r²SCAN_eV": {"Hf": 0.1, "O": 0.33}, "electronic_permittivity_in_the_slab's_middle_in_r²SCAN": 4.5, "change_of_the_vacuum_level_from_the_clean_face's_in_r²SCAN_eV": -0.18}, "lines": [{"line": "F 1s", "atom": "F1", "which_is": "F, bonded to 2 Hf of the surface", "atoms_like_it_with_itself": 1, "bond_lengths_ang": {"surface Hf": [2.13, 2.16]}, "height_over_the_clean_face's_outermost_heavy_atom_ang": 0.0, "binding_energy_eV": {"r²SCAN": 690.41, "HSE06": 690.37, "PBEsol": 690.39}, "shifts": [{"from": "free NF3's F bonded to N", "eV": {"r²SCAN": -4.38, "HSE06": -4.48, "PBEsol": -4.38}, "initial-state_part_in_r²SCAN_eV": -2.53, "final-state_part_in_r²SCAN_eV": -1.85}], "in_r²SCAN": {"bader_charge_without_and_with_the_hole_e": [-0.77, -0.01], "species'_gain_of_bader_electrons_with_the_hole": 0.22, "correction_for_the_hole's_images_already_included_eV": 2.28}}, {"line": "N 1s", "atom": "N2", "which_is": "N, bonded to O of the surface", "atoms_like_it_with_itself": 1, "bond_lengths_ang": {"surface O": [1.1]}, "height_over_the_clean_face's_outermost_heavy_atom_ang": 1.5, "binding_energy_eV": {"r²SCAN": null, "HSE06": null, "PBEsol": null}}, {"line": "F 1s", "atom": "F3", "which_is": "F, bonded to Hf of the surface", "atoms_like_it_with_itself": 1, "bond_lengths_ang": {"surface Hf": [1.96]}, "height_over_the_clean_face's_outermost_heavy_atom_ang": 0.7, "binding_energy_eV": {"r²SCAN": 689.23, "HSE06": 689.18, "PBEsol": 689.25}, "shifts": [{"from": "free NF3's F bonded to N", "eV": {"r²SCAN": -5.57, "HSE06": -5.67, "PBEsol": -5.52}, "initial-state_part_in_r²SCAN_eV": -3.68, "final-state_part_in_r²SCAN_eV": -1.89}], "in_r²SCAN": {"bader_charge_without_and_with_the_hole_e": [-0.73, 0.02], "species'_gain_of_bader_electrons_with_the_hole": 0.21, "correction_for_the_hole's_images_already_included_eV": 2.37}}, {"line": "F 1s", "atom": "F4", "which_is": "F, bonded to Hf of the surface", "atoms_like_it_with_itself": 1, "bond_lengths_ang": {"surface Hf": [2.03]}, "height_over_the_clean_face's_outermost_heavy_atom_ang": 1.0, "binding_energy_eV": {"r²SCAN": 689.16, "HSE06": 689.11, "PBEsol": 689.24}, "shifts": [{"from": "free NF3's F bonded to N", "eV": {"r²SCAN": -5.63, "HSE06": -5.75, "PBEsol": -5.53}, "initial-state_part_in_r²SCAN_eV": -3.22, "final-state_part_in_r²SCAN_eV": -2.41}], "in_r²SCAN": {"bader_charge_without_and_with_the_hole_e": [-0.66, 0.01], "species'_gain_of_bader_electrons_with_the_hole": 0.36, "correction_for_the_hole's_images_already_included_eV": 2.42}}, {"line": "Hf 4f7/2", "atom": "Hf5", "which_is": "surface Hf bonded to 6 O, and to F of the species", "atoms_like_it_with_itself": 3, "bond_lengths_ang": {"O": [2.12, 2.12, 2.14, 2.14, 2.21, 2.27], "species F": [2.03]}, "height_over_the_clean_face's_outermost_heavy_atom_ang": -1.0, "binding_energy_eV": {"r²SCAN": 21.74, "HSE06": 21.71, "PBEsol": 21.4}, "shifts": [{"from": "the substrate's own line", "eV": {"r²SCAN": 0.17, "HSE06": 0.17, "PBEsol": 0.17}, "initial-state_part_in_r²SCAN_eV": 0.0, "final-state_part_in_r²SCAN_eV": 0.17}], "in_r²SCAN": {"bader_charge_without_and_with_the_hole_e": [2.69, 2.85], "range_of_the_like_atoms'_initial-state_shifts_from_this_one_eV": [-0.2, 0.15], "correction_for_the_hole's_images_already_included_eV": 2.21}}, {"line": "O 1s", "atom": "O6", "which_is": "surface O bonded to N of the species", "atoms_like_it_with_itself": 1, "bond_lengths_ang": {"species N": [1.1]}, "height_over_the_clean_face's_outermost_heavy_atom_ang": 2.2, "doubt": "Its energy was slow to settle, probably as electrons drifted into a level that the hole pulls down. So every functional's value may include some or all of that transfer, and a measured line may be split, or lie higher. ", "binding_energy_eV": {"r²SCAN": 541.52, "HSE06": 542.08, "PBEsol": 541.34}, "shifts": [{"from": "the substrate's own line", "eV": {"r²SCAN": 6.04, "HSE06": 6.59, "PBEsol": 5.68}, "initial-state_part_in_r²SCAN_eV": 6.02, "final-state_part_in_r²SCAN_eV": 0.02}], "in_r²SCAN": {"bader_charge_without_and_with_the_hole_e": [-0.57, -0.41], "correction_for_the_hole's_images_already_included_eV": 2.3}}, {"line": "Hf 4f7/2", "atom": "Hf7", "which_is": "surface Hf bonded to 5 O, and to F of the species", "atoms_like_it_with_itself": 1, "bond_lengths_ang": {"O": [1.99, 2.06, 2.07, 2.19, 2.2], "species F": [2.13]}, "height_over_the_clean_face's_outermost_heavy_atom_ang": -1.0, "binding_energy_eV": {"r²SCAN": 22.09, "HSE06": 22.11, "PBEsol": 21.74}, "shifts": [{"from": "the substrate's own line", "eV": {"r²SCAN": 0.52, "HSE06": 0.58, "PBEsol": 0.5}, "initial-state_part_in_r²SCAN_eV": 0.34, "final-state_part_in_r²SCAN_eV": 0.18}], "in_r²SCAN": {"bader_charge_without_and_with_the_hole_e": [2.66, 2.8], "correction_for_the_hole's_images_already_included_eV": 2.17}}], "agreement_of_the_functionals": {"shifts_whose_sign_they_agree_on": 6, "shifts_whose_sign_they_disagree_on": 0, "their_mean_span": "0.24 eV, or 7% of the shifts' mean size"}, "clean_face's_top_atoms'_binding_energies_in_r²SCAN_eV": ["O bonded to 2 Hf, 0.0 Å deep: 534.35", "Hf bonded to 6 O, 1.4 Å deep: 21.67", "O bonded to 3 Hf, 0.5 Å deep: 535.17", "Hf bonded to 7 O, 1.4 Å deep: 21.33", "O bonded to 4 Hf, 2.2 Å deep: 535.37", "O bonded to 3 Hf, 1.0 Å deep: 535.04", "O bonded to 3 Hf, 2.5 Å deep: 535.28"], "structure": {"about": "In Å, with z along the outward normal. The atoms with lines are numbered, and the rest of the species and the slab's nearest atoms follow.", "cell_ang": [[11.87, 0.0, 0.0], [-4.945, 11.033, 0.0], [0.0, 0.0, 21.0]], "atoms": ["F1 0.00 0.00 0.00", "N2 4.19 2.54 1.48", "F3 1.53 3.51 0.66", "F4 4.44 0.59 1.01", "Hf5 4.14 0.56 -1.00", "O6 3.31 2.59 2.15", "Hf7 -1.66 0.88 -1.01", "Hf 1.62 3.09 -1.24", "O -0.62 0.03 -2.48", "O -0.35 2.47 -1.08", "O -3.35 0.93 -2.20", "O 3.70 2.68 -0.56", "O 6.16 1.16 -1.26", "O 2.88 -1.07 -0.49", "O 4.13 0.23 -3.12", "O 5.37 -1.19 -0.96", "Hf 1.16 -0.92 -1.58", "O -2.73 2.71 -0.48", "O -2.73 -0.98 -0.55", "O 2.09 1.07 -1.83", "O -0.10 -2.46 -1.10", "O 0.43 4.88 -1.40", "O -5.62 3.71 -0.04", "Hf -7.13 4.59 -0.97", "O 2.86 4.59 -2.11", "Hf 7.24 -0.63 -1.47", "Hf -1.51 4.26 -1.23", "Hf 4.08 -2.86 -0.92", "Hf 2.44 1.15 -3.98", "Hf -4.58 2.86 -1.46"]}, "run_times": ["the ground state of a slab in VASP, in PBEsol and then r²SCAN and then HSE06, with its answer to a field (112 atoms): 2,778 s on 16 vCPUs (AMD EPYC).", "a core hole of a slab in VASP, in PBEsol and then r²SCAN and then HSE06, 7 runs (112 atoms): 1,414 to 2,504 s each on 16 vCPUs (AMD EPYC, Intel Xeon)."]}